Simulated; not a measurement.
{"formula": "CsAuSnS3", "space_group": "C2/m", "property": "spin–orbit splittings at the band edges", "method": {"name": "r²SCAN with spin–orbit coupling", "program": "dft", "known_error": "In our tests on 11 semiconductors with no atom heavier than tellurium, r²SCAN's split-off energies were typically 5% under the measured ones (in Carrier and Wei, arXiv:cond-mat/0403409), while its gaps are usually too narrow, and its spin splittings have had only one test against measurement (Sakano et al., arXiv:1205.3005)."}, "notes": ["The bands, and so the gap, were made self-consistent with spin–orbit coupling, with no atom moved.", "The crystal has an inversion, which with time reversal keeps every level twofold, so no band's spins are split.", "Coordinates of k are in the reciprocal axes of the conventional cell.", "The remaining notes are on the crystal's structure and ground state.", "The gap in r²SCAN+rVV10 is typically 20 to 30% too narrow, by our tests."], "values": {"r²SCAN_gap_without_the_coupling_eV": 1.94, "r²SCAN_gap_with_the_coupling_eV": 1.88, "valence_top_at": "near k = (0, 0, 0.17)", "conduction_bottom_at": "zone-boundary point k = (0, 0, 0.5)", "valence_spin_splitting_meV": 0, "valence_spin_splitting_coefficient_α_eV_Å": 0, "conduction_spin_splitting_meV": 0, "conduction_spin_splitting_coefficient_α_eV_Å": 0}, "structure": {"cell": {"a": 13.696, "b": 7.508, "c": 7.73, "beta": 114.17}, "sites": [["Cs", "4i", 0.1599, 0, 0.7631], ["Au", "4g", 0, 0.2204, 0], ["Sn", "4i", 0.4221, 0, 0.6178], ["S", "4i", 0.3827, 0, 0.2772], ["S", "8j", 0.1348, 0.2251, 0.3002]], "relaxed_in": "r²SCAN+rVV10", "starting_structure": "a calculated one from the Alexandria database"}, "ground_state": {"method": "r²SCAN+rVV10", "program": "dft", "energy_above_hull_meV_per_atom": 23, "magnetic_order": "none"}, "notes_on_the_results": {"notes": ["Without the coupling, neither edge is a threefold level that lies clear of the other bands, so no split-off energy is given."]}, "run_times": {"this_property": ["r²SCAN single point, 2 runs (12 atoms): 8 s (3×3×3 k-mesh) and 17 s (120 k-points) on 4 vCPUs (AMD EPYC).", "r²SCAN single point with band energies, 2 runs (12 atoms, 3×3×3 k-mesh): 5 s (bands at 48 k-points) and 26 s (bands at 82 k-points) on 16 vCPUs.", "r²SCAN single point with band energies, 2 runs (12 atoms, 3×3×3 k-mesh): 13 s (bands at 10 k-points) and 22 s (bands at 40 k-points) on 4 vCPUs (AMD EPYC).", "r²SCAN+SOC single point with band energies (12 atoms, 3×3×3 k-mesh, with a search for the band edges over many further k-points): 23 s on 16 vCPUs (Intel Xeon).", "Together these used 18 vCPU-minutes."]}}